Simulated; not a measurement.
{"formula": "Na8Sb2S", "space_group": "C2/m", "property": "relaxed structure and formation energy", "method": {"name": "r²SCAN+rVV10", "program": "dft"}, "notes": ["A learned potential took the relaxation's first steps, and DFT finished it. No distortion of lower symmetry was looked for, except any that an order of spins or orbitals brings, so the crystal may be unstable against one.", "The values with spin–orbit coupling rest on a further run, with no atom moved. All the others leave it out.", "The hull is built from a list of measured and predicted phases of these elements, in the same method. Most of those were relaxed by a learned potential and then loosely by DFT, which in a few left the potential's cell as it was.", "A label such as Na1 counts that element's sites, in the structure's order.", "The formation energy is relative to bcc Na, rhombohedral Sb and orthorhombic S₈.", "Our list of phases has no other structure of this formula, so none was compared.", "Without spin–orbit coupling, a narrow gap in r²SCAN+rVV10 of a compound of Sb, Te, Hg or Tl can be too wide as well as too narrow."], "values": {"formation_energy_eV_per_atom": -0.715, "energy_above_hull_meV_per_atom": 40, "cohesive_energy_eV_per_atom": 2.33, "band_gap_eV": 0.86, "gap_is_direct": false, "least_direct_gap_eV": 0.92, "density_g_per_cm3": 2.65, "volume_Å3_per_atom": 26.15, "magnetic_order": "none", "formation_energy_with_spin_orbit_eV_per_atom": -0.715, "band_gap_with_spin_orbit_eV": 0.82, "least_direct_gap_with_spin_orbit_eV": 0.85, "dimensions_of_bonding": 3, "is_polar": false, "nearest_neighbours_Å": {"Na–S": 2.7, "Na–Na": 3.09, "Na–Sb": 3.11}, "neighbours": {"Na1": "1 S at 2.70 Å, 7 Na at 3.09 to 3.58 Å and 2 Sb at 3.11 Å", "Na2": "1 S at 2.83 Å, 4 Na (1 at 3.19 and 3 at 3.34 Å) and 3 Sb (2 at 3.21 and 1 at 3.33 Å)", "Na3": "10 Na at 3.09 to 3.98 Å and 4 Sb (1 at 3.18, 2 at 3.26 and 1 at 3.76 Å)", "Na4": "2 S at 3.06 Å, 2 Sb at 3.12 and 3.39 Å and 8 Na at 3.22 to 3.98 Å", "Sb": "11 Na at 3.11 to 3.76 Å [1 more Na at 4.29 Å]", "S": "8 Na (2 at 2.70, 2 at 2.83 and 4 at 3.06 Å) [SNa₈ cube]"}, "lowest_mixture_of_other_formulas": [{"formula": "Na3Sb", "space_group": "P6_3/mmc", "share_of_atoms": 0.727, "formation_energy_eV_per_atom": -0.56, "structure_is_from": "the Materials Project"}, {"formula": "Na2S", "space_group": "Fm-3m", "share_of_atoms": 0.273, "formation_energy_eV_per_atom": -1.271, "structure_is_from": "the Materials Project"}], "energy_above_that_mixture_meV_per_atom": 40}, "structure": {"cell": {"a": 17.737, "b": 5.19, "c": 6.743, "beta": 112.06}, "sites": [["Na", "4i", 0.1058, 0, 0.4105], ["Na", "4i", 0.1489, 0, 0.9365], ["Na", "4i", 0.2842, 0, 0.7306], ["Na", "4i", 0.4933, 0, 0.2333], ["Sb", "4i", 0.3331, 0, 0.3228], ["S", "2a", 0, 0, 0]], "relaxed_in": "r²SCAN+rVV10", "before_relaxation": {"source": "a calculated one from the Alexandria database", "space_group": "C2/m", "cell": {"a": 18.02, "b": 5.238, "c": 6.836, "beta": 112.01}, "sites": [["Na", "4i", 0.1032, 0, 0.4107], ["Na", "4i", 0.1491, 0, 0.9393], ["Na", "4i", 0.2833, 0, 0.7243], ["Na", "4i", 0.492, 0, 0.2312], ["Sb", "4i", 0.3334, 0, 0.3226], ["S", "2a", 0, 0, 0]]}}, "notes_on_the_results": {"notes": ["No moments survive from a start with parallel spins.", "The band gap is indirect, from the zone-boundary point k = (1, 0, 0) to Γ. The least direct gap lies at Γ. Here k is in the reciprocal axes of the conventional cell."], "on_the_method": {"known_error": "On compounds with a large volume per atom in our tests, it missed measured formation enthalpies by 0.06 eV per atom and volumes by 1.7% on average. Its competing phases and elements may have used any of our builds. Put on one zero, their energies agreed within 0.13 meV per atom in nine of ten, but about one magnetic run in fifty ended in another state."}}, "run_times": {"relaxation_and_ground_state": ["The learned potential PET-MAD, first guess at the structure, which DFT may not use (11 atoms): 17 s on 4 vCPUs (AMD EPYC).", "r²SCAN+rVV10 single point, 2 runs (11 atoms): 12 s (48 k-points) and 20 s (36 k-points, spin-polarised) on 4 vCPUs (Intel Xeon).", "r²SCAN+rVV10 single point (11 atoms, 144 k-points): 6 s on 16 vCPUs (Intel Xeon).", "r²SCAN+rVV10 relaxation (11 atoms, 72 k-points, 6 steps): 16 s on 16 vCPUs (AMD EPYC).", "r²SCAN+rVV10 single point with band energies (11 atoms, 72 k-points, bands at 112 k-points): 18 s on 16 vCPUs (Intel Xeon).", "r²SCAN+rVV10 single point with band energies (11 atoms, 72 k-points, bands at 10 k-points): 17 s on 4 vCPUs (Intel Xeon).", "r²SCAN+rVV10+SOC single point with band energies (11 atoms, 48 k-points, bands at 10 k-points): 6 s on 16 vCPUs (AMD EPYC).", "Together these used 17 vCPU-minutes."]}}